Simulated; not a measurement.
{"formula": "Na3Ce2AcS6", "space_group": "C2/m", "property": "band gap", "method": {"name": "HSE06, without phonons or spin–orbit coupling", "program": "dft", "known_error": "We have no test on such magnets, and in our tests on 44 magnetic insulators of 3d metals HSE06 missed the measured gap by 0.7 eV on average."}, "notes": ["Spin–orbit coupling, which is left out, splits a partly filled f shell, and may change this gap markedly.", "Coordinates of k are in the reciprocal axes of the conventional cell.", "The remaining notes are on the crystal's structure and ground state.", "r²SCAN leaves the 4f electron of trivalent Ce at the Fermi level, which can make an insulator a metal. A partly filled 4f shell has several states in r²SCAN, and a calculation can end in one that is up to 0.1 eV per atom above the lowest.", "r²SCAN+rVV10 can choose the wrong magnetic order, or give one to a crystal that really has none."], "caution": "The crystal's structure or ground state is in some doubt; see the notes after the results.", "structure": {"cell": {"a": 7.305, "b": 12.659, "c": 7.005, "beta": 110.35}, "sites": [["Na", "2a", 0, 0, 0], ["Na", "4g", 0, 0.332, 0], ["Ce", "4h", 0, 0.1666, 0.5], ["Ac", "2d", 0, 0.5, 0.5], ["S", "4i", 0.2368, 0, 0.7417], ["S", "8j", 0.2485, 0.1719, 0.2611]], "relaxed_in": "r²SCAN+rVV10", "starting_structure": "a calculated one from the Alexandria database"}, "values": {"band_gap_eV": 3.06, "gap_type": "direct", "valence_top_at": "zone-boundary point k = (0, 1, 0)", "conduction_bottom_at": "zone-boundary point k = (0, 1, 0)", "least_direct_gap_eV": 3.06, "band_gap_with_spin_orbit_eV": null}, "ground_state": {"method": "r²SCAN+rVV10", "program": "dft", "energy_above_hull_meV_per_atom": 6, "band_gap_eV": 0.96, "band_gap_with_spin_orbit_eV": 0.92, "magnetic_order": "antiferromagnetic", "kind_of_order_is_decided_in_this_method": false}, "notes_on_the_results": {"notes": ["The valence bands are as high at Γ, to within 0.01 eV.", "HSE06 with spin–orbit coupling isn't set up here for magnets. The change that the coupling makes in r²SCAN+rVV10 would leave a gap of 3.02 eV, but what it does to this partly filled shell there needn't hold in HSE06.", "The remaining notes are on the crystal's structure and ground state.", "The magnetic order is undecided, since the lowest states are too close to rank with confidence.", "The gap depends on the order: in r²SCAN+rVV10 and on the same k-points, another state, with a net moment of 2.0 μB per formula unit, has a gap that is 0.11 eV narrower."]}, "run_times": {"this_property": ["HSE06 single point with band energies (12 atoms, 3×3×3 k-mesh, bands at 7 k-points, spin-polarised): 6.9 min on 32 vCPUs (AMD EPYC)."]}}